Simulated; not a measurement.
{"formula": "Co2MnSi", "space_group": "Fm-3m", "property": "dilute substitutional solute", "of": {"solute": "P"}, "method": {"name": "r²SCAN supercell, relaxed in a fixed cell and corrected for its strain", "program": "dft", "known_error": "In pure non-magnetic metals, plain r²SCAN missed 22 measured heats of solution by 0.13 eV on average and up to 0.5, 32 changes of volume by 0.6 Å³ and up to 3.8, with transition metals' the worst, and 18 bindings with a vacancy by 0.07 eV and up to 0.2, and all three heats at saturation were 0.3 to 0.7 eV too high; no compound was checked; no magnet was checked in this functional."}, "notes": ["One atom of P took the place of one of Si or Mn or Co in a ferromagnetic supercell of 64 atoms that repeats every 9.7 Å, and the atoms were relaxed in the fixed cell. Each of three unlike sites was calculated.", "No site between the atoms was calculated. Each relaxation kept its starting symmetry, so a lower form with less would have been missed. Zero-point motion and the entropy of vibrations are left out.", "The remaining notes are on the crystal's structure and ground state.", "r²SCAN can give a metal moments that are too large, or that the real one lacks, and can choose the wrong order."], "structure": {"cell": {"a": 5.584}, "sites": [["Co", "8c", 0.25, 0.25, 0.25], ["Mn", "4a", 0, 0, 0], ["Si", "4b", 0.5, 0.5, 0.5]], "relaxed_in": "r²SCAN", "starting_structure": "a calculated one from the Materials Project"}, "values": {"replaces": "Si", "heat_of_solution_from_its_element_eV": -1.11, "chemical_potential_of_the_replaced_atom_for_that_heat_from_its_element_eV": -1.51, "heat_of_solution_at_saturation_eV": 0.37, "change_of_volume_Å3_per_solute_atom": -0.2}, "ground_state": {"method": "r²SCAN", "program": "dft", "energy_above_hull_meV_per_atom": 0, "magnetic_order": "ferromagnetic"}, "notes_on_the_results": {"notes": ["Its heat of solution on Si is −1.11 eV, counted from black P (space group Cmce; measured enthalpies usually start from red P or else from white P, which lies higher), so dissolving it gives off heat. That is for the growth of the host that favours the solute most, with a chemical potential, counted from the element at 0 K, of −1.51 eV for Si, in equilibrium with solid MnCo₂ from our own calculations. It would be −0.46 eV on Mn and 1.45 eV on Co, in the growth that favours each. So those differences aren't site preferences. In a growth in which the host is poorest in Si, the P prefers the site of Si to that of Mn by 1.20 eV. In a growth in which the host is poorest in Mn, the P prefers the site of Si to that of Mn by 0.10 eV. In a growth in which the host is poorest in Co, the P prefers the site of Si to that of Mn by 0.10 eV. At saturation the heat on Si is 0.37 eV, with chemical potentials, counted from the elements at 0 K, of −1.37 eV for P and −1.40 eV for Si, in equilibrium with elemental Co and solid MnCoP from the Materials Project. The higher that is, the less dissolves.", "Relaxing moves the nearest atoms: 8 Co by 0.03 Å inwards on average; 6 Mn by 0.02 Å outwards on average. By the cell's stress and the host's bulk modulus, each atom of P would hardly change the crystal's volume, by −0.2 Å³. The P has next to no moment. It changes the crystal's net moment by +1.00 μB."]}, "run_times": {"this_property": ["Choice of a supercell: 2 s on 16 vCPUs (Intel Xeon).", "r²SCAN single point, 3 runs (4 atoms, 3,456 k-points, spin-polarised): 6 to 8 s each on 4 vCPUs (AMD EPYC), summing to 21 s.", "r²SCAN single point, 3 runs (64 atoms, 6×6×6 k-mesh, spin-polarised): 68 s to 2.7 min each on 16 vCPUs (AMD EPYC), summing to 5.1 min.", "r²SCAN relaxation in a fixed cell, 6 runs (64 atoms, 3×3×3 k-mesh, spin-polarised): from 29 s to 72 s (both of those: 4 steps) on 16 vCPUs (AMD EPYC), summing to 4.4 min.", "Together these used 2.6 vCPU-hours.", "Its runs, timed or not, include those on the perfect crystal, but not any shared ones behind its elements' energies and its competing phases."]}}